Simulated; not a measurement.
{"formula": "C10H6Br4Cl2CuN2", "space_group": "C2/c", "property": "orbital make-up of the electronic states", "method": {"name": "r²SCAN+rVV10, with Löwdin's projections of the states", "program": "our DFT code", "known_error": "In our tests on 61 crystals, our DFT code and VASP agreed within 0.05 eV on a centre and 1 point on a share nine times in ten, but another choice of orbitals often changes a share by 10 to 60% of itself, and typically moves a centre by 0.1 eV, or by 0.3 for an early metal's d and 0.7 for a metal's p."}, "notes": ["Our DFT code projects the states on free atoms' orbitals, made orthogonal by Löwdin's method, and our own script averages over energy, so counts and shares are approximate.", "A shell's centre is the mean energy of the middle 80% of its filled states, over all its element's atoms, and its marks are the means around their 10% and 90% points. Its count includes its share of the bonds, so a formally empty shell has one too.", "Energies are from the valence-band top, and states are counted down to −12 eV. A shell may have gaps between its marks, so its centre is a mean and needn't be a level. Weight in a distant band can pull a mark far out, and the centre too.", "The shares of the highest filled and the lowest empty state are means over any states that are degenerate with them. Those within 0.3 eV can differ, since a flatter band nearby can outweigh that state.", "The rest of the states lies in shells that aren't named, such as most elements' outer s, or in no orbital, as between the atoms. Most metals' empty p shells aren't projected on, so their neighbours' counts and shares take in part of that weight.", "These states are calculated without spin–orbit coupling, which would split Br 4p.", "The remaining notes are on the crystal's structure and ground state.", "r²SCAN binds monovalent Cu in halides too weakly against divalent Cu and the metal, by 0.3 to 0.5 eV for each Cu atom in our tests against measurement. So it makes the real CuCl, CuBr and CuI unstable, and halides with less Cu too stable.", "Without a U, the gap in r²SCAN+rVV10 of a compound with moments on an open d shell can be several times too narrow.", "r²SCAN+rVV10 can choose the wrong magnetic order, or give one to a crystal that really has none."], "caution": "Some of these results are doubtful; see the notes after them.", "structure": {"cell": {"a": 8.038, "b": 12.817, "c": 14.549, "beta": 91.77}, "sites": [["Cu", "4e", 0, 0.2101, 0.25], ["C", "8f", 0.0005, 0.2505, 0.5755], ["C", "8f", 0.0566, 0.3164, 0.0753], ["C", "8f", 0.0652, 0.3283, 0.9808], ["C", "8f", 0.0746, 0.1654, 0.5344], ["C", "8f", 0.0826, 0.1599, 0.4398], ["N", "8f", 0.0158, 0.2347, 0.3855], ["H", "8f", 0.0067, 0.257, 0.8507], ["H", "8f", 0.1241, 0.3961, 0.9519], ["H", "8f", 0.1422, 0.0959, 0.4052], ["Br", "8f", 0.1481, 0.4202, 0.1532], ["Br", "8f", 0.1595, 0.0553, 0.6081], ["Cl", "8f", 0.2407, 0.354, 0.7583]], "relaxed_in": "r²SCAN+rVV10", "starting_structure": "a measured one from the Crystallography Open Database"}, "values": {"filled_shells": {"Cu 3d": {"electrons_per_atom": 9.3, "centre_eV": -2.1, "lower_mark_eV": -3.8, "upper_mark_eV": -0.5}, "C 2p": {"electrons_per_atom": 2.7, "centre_eV": -5.29, "lower_mark_eV": -10.0, "upper_mark_eV": -1.4}, "N 2p": {"electrons_per_atom": 3.5, "centre_eV": -5.27, "lower_mark_eV": -10.1, "upper_mark_eV": -1.7}, "H 1s": {"electrons_per_atom": 0.7, "centre_eV": -6.16, "lower_mark_eV": -10.4, "upper_mark_eV": -3.6}, "Br 4p": {"electrons_per_atom": 5.0, "centre_eV": -2.38, "lower_mark_eV": -5.6, "upper_mark_eV": -0.8}, "Cl 3p": {"electrons_per_atom": 5.6, "centre_eV": -1.38, "lower_mark_eV": -3.3, "upper_mark_eV": -0.4}}, "shares_within_0.3_eV_of_the_valence_band_top_percent": {"Cl 3p": 33, "Cu 3d": 21, "Br 4p": 19, "C 2p": 17, "N 2p": 7, "the rest": 3}, "shares_within_0.3_eV_of_the_conduction_band_bottom_percent": {"Cu 3d": 52, "Cl 3p": 24, "N 2p": 11, "C 2p": 3, "Br 4p": 2, "H 1s": 1, "the rest": 7}, "shares_of_the_highest_filled_state_percent": {"Cl 3p": 43, "Cu 3d": 25, "N 2p": 14, "C 2p": 6, "Br 4p": 6, "H 1s": 1, "the rest": 6}, "shares_of_the_lowest_empty_state_percent": {"Cu 3d": 53, "Cl 3p": 23, "N 2p": 11, "C 2p": 3, "Br 4p": 2, "H 1s": 1, "the rest": 8}}, "ground_state": {"method": "r²SCAN+rVV10", "program": "our DFT code", "energy_above_hull_meV_per_atom": 271, "magnetic_order": "antiferromagnetic"}, "notes_on_the_results": {"notes": ["What a shell has below the lowest energy that is counted, as in the 2s bands of N, O and F, is left out, so its count can be short. That limit may run through a band here, so the marks and centres of C 2p, N 2p and H 1s may depend on it.", "The remaining notes are on the crystal's structure and ground state.", "The spins lie 7.6 Å or more apart and hardly couple, so they would be paramagnetic at all but the lowest temperatures."]}, "run_times": {"this_property": ["Our DFT code, r²SCAN+rVV10 single point with density of states (100 atoms, 36 k-points, 160-point k-mesh for the density of states, spin-polarised): 24 min on 16 vCPUs (Intel Xeon)."]}}